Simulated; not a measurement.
{"formula": "Ca4La2As3O2", "space_group": "I4/mmm", "property": "optical response and colour of a metal", "method": {"name": "r²SCAN", "program": "dft", "known_error": "In our tests on 21 metals, its reflectance near 633 nm missed the measured one by 4 percentage points in the median, but by 19 to 28 in copper, TiN and AuAl₂, and in an earlier test by 38 in VN."}, "notes": ["The spectrum is that of independent particles, without local fields or spin–orbit coupling. The free electrons' damping isn't calculated, but taken as 0.1 eV. The transitions between bands are smeared by 0.1 eV, and their lifetimes, which would smooth peaks and dips, are left out.", "A reflectance is a flat surface's at normal incidence, and the colour is that of its mirror reflection in daylight. They and ε are means over polarisations. The film is free-standing and has that mean ε, and the sunlight is AM1.5G. The sphere is far smaller than the wavelength, and a value for a range is a mean over photon energy.", "r²SCAN misplaces the f levels of La, so the transitions from or to them are unreliable.", "The lowest plasmon is taken as the first energy at which ε₁ rises through zero with an ε₂ under 2, or under 5 if that zero is sharp. The strongest peak of energy loss can lie far higher. Over 8 eV ε₁ often grazes zero, so the plasmon can be many eV wide, and another zero could have counted. Its energy hasn't been tested against measurement."], "values": {"unscreened_plasma_energy_of_free_electrons_eV": 2.06, "least_unscreened_plasma_energy_over_polarisations_eV": 0.13, "polarisation_of_plasmon_and_onset": "across c", "lowest_plasmon_eV": 9.42, "interband_onset_eV": 0.55, "reflectance_percent": {"450 nm": 31, "550 nm": 28, "633 nm": 24, "650 nm": 24}, "permittivity_at_633_nm": {"ε1": 8.1, "ε2": 1.9}, "interband_ε2": {"0.5 eV": 0.44, "0.75 eV": 3.4, "1 eV": 1.4, "1.25 eV": 0.66, "1.5 eV": 0.54, "2 eV": 1.7, "3 eV": 6.8, "5 eV": 7.9}, "colour_CIELAB": {"L*": 59, "a*": -3, "b*": -5, "C*": 6}, "sunlight_absorbed_by_an_opaque_piece_percent": 74, "daylight_through_a_10_nm_film_percent": 64, "width_of_hyperbolic_range_eV": 0.39, "absorption_of_a_small_sphere_in_water_um2_per_um3": {"400 to 700 nm": 6.7, "700 to 1350 nm": 3.0}, "mean_interband_ε2_from_800_to_2500_nm": 1.5}, "structure": {"cell": {"a": 4.562, "c": 24.432}, "sites": [["Ca", "8g", 0, 0.5, 0.0792], ["La", "4e", 0, 0, 0.3048], ["As", "2a", 0, 0, 0], ["As", "4e", 0, 0, 0.1743], ["O", "4e", 0, 0, 0.4021]], "relaxed_in": "r²SCAN", "starting_structure": "a calculated one from the Alexandria database"}, "ground_state": {"method": "r²SCAN", "program": "dft", "energy_above_hull_meV_per_atom": 28, "magnetic_order": "none"}, "notes_on_the_results": {"notes": ["The free electrons' plasma energy is 2.06 eV (2.5 across c and 0.1 along c). The plasmon is given for light polarised across c, where the crystal conducts best. That polarisation's ε₁ first rises through zero at 0.93 eV, but with an ε₂ of 2.6 that is too damped to count as a plasmon. With such a loss a zero counts only if its width is under a fifth of its energy, and this one's width is 0.38 eV. The lowest zero that is sharp, or has little loss, is the plasmon at 9.42 eV.", "Up to 8 eV, the mean ε₂ of the transitions between bands has local peaks of 4.0 at 0.8 eV, 7.1 at 2.9 eV, 10 at 4.2 eV and 9.6 at 5.3 eV. For light polarised across c, the ε₂ of the transitions between bands first reaches 1 at 0.55 eV. A clear window, in which it stays under 1 just above the plasmon, is looked for only where the plasmon lies under 5 eV.", "At 633 nm, depending on the polarisation, it reflects 23% across c and 25% along c, a contrast of 2 points.", "Between 0.5 and 5 eV, a small sphere of it in water absorbs with its most prominent peak at 0.79 eV, where its cross-section for each volume is 14 μm² per μm³ and ε is −2.0 + 3.7i for the polarisation that absorbs most. By 5 eV that cross-section has risen further, to 36. The sphere's plasmon needs ε₁ near −3.5 and a small ε₂.", "From 0.3 eV, the lowest energy that is looked at, to 0.69 eV the crystal is hyperbolic: ε₁ is negative for one polarisation and positive for another, and in both larger in size than ε₂. The loss matters least at 0.42 eV, where ε is −25 + 8.4i across c and 9.9 + 0.05i along c. Its upper end is set by the negative ε₁, and just beyond it ε is −3.9 + 4.1i across c."]}, "run_times": {"this_property": ["r²SCAN single point with independent-particle optics (11 atoms, 256 k-points, 128-point k-mesh for the optics, 177 bands, k·p interpolation between the k-points): 1.9 min on 4 vCPUs (AMD EPYC)."]}}